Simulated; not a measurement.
{"formula": "Y2VO4(AsO4)", "space_group": "I-4m2", "property": "electronic permittivity and Born charges", "method": {"name": "HSE06 perturbation theory, with the ions held, on the structure from r²SCAN", "program": "dft", "known_error": "In our tests of HSE06 on 19 crystals without moments, the electronic permittivity was typically 2% from the measured one, and at worst 35% too low."}, "notes": ["The indices and the reflectance, at normal incidence, hold well below the gap and above the vibrations, and the polarisability is by Clausius and Mossotti's relation. A single permittivity is a mean over directions, and the single index and the reflectance follow from the mean electronic permittivity. The principal indices are listed lowest first, and the birefringence is their spread.", "Tensors have x along a and y in the plane of a and b, and a Born tensor is that of the atom at its site's listed position, with a row for each direction of the field. An element's sites are numbered in the structure's order.", "The structure's stability wasn't tested in HSE06.", "The remaining notes are on the crystal's structure and ground state.", "In our tests on thirteen oxides of pentavalent V, the gap in r²SCAN was from 13% narrower than the measured one to 30% wider, and more often wider."], "values": {"electronic_permittivity": 3.49, "refractive_index": 1.87, "principal_refractive_indices": [1.815, 1.815, 1.967], "birefringence": 0.152, "reflectance_below_the_gap": 0.091, "electronic_polarisability_Å3_per_formula_unit": 17.1, "electronic_permittivity_tensor": [[3.29, 0, 0], [0, 3.29, 0], [0, 0, 3.87]], "born_charges_e": [{"site": "Y1", "mean": 4.04, "tensor": [[3.69, 0, 0], [0, 3.69, 0], [0, 0, 4.74]]}, {"site": "Y2", "mean": 4.34, "tensor": [[4.35, 0, 0], [0, 4.35, 0], [0, 0, 4.32]]}, {"site": "V", "mean": 3.93, "tensor": [[3.39, 0, 0], [0, 3.39, 0], [0, 0, 5.02]]}, {"site": "As", "mean": 3.6, "tensor": [[3.41, 0, 0], [0, 3.41, 0], [0, 0, 4.0]]}, {"site": "O1", "mean": -2.05, "tensor": [[-2.92, 0, -1.14], [0, -0.8, 0], [-1.21, 0, -2.42]]}, {"site": "O2", "mean": -1.93, "tensor": [[-2.58, 0, -0.52], [0, -1.11, 0], [-0.42, 0, -2.1]]}]}, "structure": {"cell": {"a": 7.099, "c": 6.291}, "sites": [["Y", "2a", 0, 0, 0], ["Y", "2c", 0, 0.5, 0.25], ["V", "2b", 0, 0, 0.5], ["As", "2d", 0, 0.5, 0.75], ["O", "8i", 0.1837, 0, 0.6747], ["O", "8i", 0.3187, 0, 0.0765]], "relaxed_in": "r²SCAN", "starting_structure": "a calculated one, made by putting other elements into a structure from the Materials Project or the Crystallography Open Database and relaxing it with the learned potential PET-OMat"}, "ground_state": {"method": "r²SCAN", "program": "dft", "energy_above_hull_meV_per_atom": 0, "magnetic_order": "none"}, "run_times": {"this_property": ["HSE06 single point (12 atoms, 3×3×3 k-mesh): 9 s on 16 vCPUs (AMD EPYC).", "HSE06 DFPT permittivity and Born charges with their ground state (12 atoms, 3×3×3 k-mesh, further k-points of its own for the field's response): 35 s on 16 vCPUs (AMD EPYC).", "Together these used 12 vCPU-minutes."]}}